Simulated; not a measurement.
{"formula": "Pt2AsTe", "space_group": "P-6m2", "property": "relaxed structure and formation energy", "method": {"name": "r²SCAN", "program": "our DFT code", "known_error": "On compounds other than oxides and halides in our tests, it missed measured formation enthalpies by 0.06 eV per atom and volumes by 1.6% on average. Its competing phases and elements may have used any of our builds. Put on one zero, their energies agreed within 0.13 meV per atom in nine of ten, but about one magnetic run in fifty ended in another state."}, "notes": ["A learned potential took the relaxation's first steps, and DFT finished it. No distortion of lower symmetry was looked for, except any that an order of spins or orbitals brings, so the crystal may be unstable against one.", "The values with spin–orbit coupling rest on a further run, with no atom moved. All the others leave it out. In our tests on six compounds, our DFT code and VASP differed by 0.01 eV per atom on average in the coupling's effect on the formation energy.", "The hull is built from a list of measured and predicted phases of these elements, in the same method. Most of those were relaxed by a learned potential and then loosely by DFT, which in a few left the potential's cell as it was.", "In our tests the cohesive energies of 22 transition metals missed by 0.4 eV per atom on average, and a compound carries its elements' errors in proportion.", "The states at the Fermi level are averaged over about 0.1 eV.", "The formation energy is relative to fcc Pt, black As (not its usual form) and trigonal Te.", "Our list of phases has no other structure of this formula, so none was compared."], "structure": {"cell": {"a": 4.063, "c": 5.574}, "sites": [["Pt", "2g", 0, 0, 0.2401], ["As", "1c", "1/3", "2/3", 0], ["Te", "1f", "2/3", "1/3", 0.5]], "relaxed_in": "r²SCAN", "before_relaxation": {"source": "a guess, made by putting other elements into a known structure and scaling its cell", "space_group": "P-6m2", "cell": {"a": 4.083, "c": 5.601}, "sites": [["Pt", "2g", 0, 0, 0.2437], ["As", "1c", "1/3", "2/3", 0], ["Te", "1f", "2/3", "1/3", 0.5]]}}, "values": {"formation_energy_eV_per_atom": -0.185, "energy_above_hull_meV_per_atom": 232, "cohesive_energy_eV_per_atom": 4.31, "band_gap_eV": 0.0, "states_at_fermi_level_per_eV_per_atom": 0.61, "unenhanced_sommerfeld_coefficient_mJ_per_K2_per_mol_of_atoms": 1.43, "density_g_per_cm3": 12.35, "volume_Å3_per_atom": 19.92, "magnetic_order": "none", "formation_energy_with_spin_orbit_eV_per_atom": -0.147, "band_gap_with_spin_orbit_eV": 0.0, "states_at_fermi_level_with_spin_orbit_per_eV_per_atom": 0.58, "dimensions_of_bonding": 3, "is_polar": false, "nearest_neighbours_Å": {"Pt–Pt": 2.68, "Pt–As": 2.7, "Pt–Te": 2.76}, "neighbours": {"Pt": "2 Pt at 2.68 and 2.90 Å, 3 As at 2.70 Å and 3 Te at 2.76 Å [PtAs₃Te₃ octahedron, angles 84 to 98°]", "As": "6 Pt at 2.70 Å", "Te": "6 Pt at 2.76 Å"}, "lowest_mixture_of_other_formulas": [{"formula": "PtTe", "space_group": "R-3m", "share_of_atoms": 0.5, "formation_energy_eV_per_atom": -0.381, "structure_is_from": "the Materials Project"}, {"formula": "PtAs2", "space_group": "Pa-3", "share_of_atoms": 0.281, "formation_energy_eV_per_atom": -0.592, "structure_is_from": "the Materials Project"}, {"formula": "Pt5As2", "space_group": "C2/c", "share_of_atoms": 0.219, "formation_energy_eV_per_atom": -0.269, "structure_is_by_analogy": true}], "energy_above_that_mixture_meV_per_atom": 232}, "notes_on_the_results": {"notes": ["Through its 3 As and 3 Te, Pt shares faces with 2 Pt, edges with 6 Pt, and corners with 12 Pt (Pt–As/Te–Pt 129 to 130°).", "No lower state came from starting with parallel spins."]}, "run_times": {"relaxation_and_ground_state": ["The learned potential PET-MAD, first guess at the structure, which DFT may not use (4 atoms): 14 s on 4 vCPUs (AMD EPYC).", "Our DFT code, r²SCAN single point, 4 runs (4 atoms): from 7 s (567 k-points, light settings) to 9 s (567 k-points, spin-polarised, light settings) on 4 vCPUs (AMD EPYC), summing to 33 s.", "Our DFT code, r²SCAN relaxation (4 atoms, 567 k-points, 4 steps): 13 s on 4 vCPUs (AMD EPYC).", "Our DFT code, r²SCAN relaxation (4 atoms, 3,072 k-points, 6 steps): 16 s on 16 vCPUs (AMD EPYC).", "Our DFT code, r²SCAN single point with band energies (4 atoms, 700 k-points, bands at 218 k-points): 14 s on 4 vCPUs (AMD EPYC).", "Our DFT code, r²SCAN single point with density of states (4 atoms, 2,156 k-points): 17 s on 4 vCPUs (AMD EPYC).", "Our DFT code, r²SCAN+SOC single point with density of states (4 atoms, 2,156 k-points): 22 s on 16 vCPUs (AMD EPYC).", "Together these used 16 vCPU-minutes."]}}